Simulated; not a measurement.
{"formula": "Rb3ScNp2S6", "space_group": "C2/m", "property": "refractive index and optical absorption", "method": {"name": "r²SCAN+rVV10 by independent particles, moved to HSE06's gap, without excitons, local fields, phonons or spin–orbit coupling", "program": "dft", "known_error": "In our test on PbTe, whose gap spin–orbit coupling nearly closes, this method falsely made it a solar cell of 28% efficiency."}, "notes": ["Spin–orbit coupling, which is left out, splits a partly filled f shell, and may change the gap and this spectrum markedly.", "The onsets share the error of HSE06's gap. We have no test on such magnets, and in our tests on four magnetic dioxides of actinides HSE06 missed the measured gap by 0.3 eV on average.", "Coordinates of k are in the reciprocal axes of the conventional cell.", "The remaining notes are on the crystal's structure and ground state.", "A partly filled 5f shell has several states in r²SCAN, and a calculation can end in one that is up to 0.1 eV per atom above the lowest, with another gap and another ranking of the magnetic orders.", "The ground state's moments on neptunium are the spins alone, without the orbital moments that spin–orbit coupling brings. The real moments on neptunium, and their order, may be quite different, or they may vanish.", "r²SCAN puts the filled 5f levels of neptunium too high and the empty ones too low, so the real gap may be much wider than r²SCAN's.", "With spin–orbit coupling a gap in r²SCAN+rVV10 is usually too narrow, so it needn't be nearer the real one than the gap without.", "r²SCAN+rVV10 can choose the wrong magnetic order, or give one to a crystal that really has none."], "caution": "Some of these results are doubtful; see the notes after them.", "values": {"refractive_index_at_long_wavelengths": 2.42, "electronic_permittivity": 5.83, "refractive_index_at_589_nm": 2.67, "refractive_index_at_589_nm_by_polarisation": {"perpendicular to the ab plane": 2.26, "along b": 2.89, "along a": 2.91}, "birefringence_at_long_wavelengths": 0.424, "birefringence_at_589_nm": 0.648, "abbe_number": null, "onset_of_direct_absorption_at_1_per_μm_eV": 1.66, "onset_above_band_gap_eV": 0.29, "onset_of_direct_absorption_at_10_per_μm_eV": 1.85, "direct_absorption_at_589_nm_per_μm": 17, "efficiency_of_an_ideal_solar_cell_0.5_μm_thick_by_direct_absorption_percent": 23.1}, "structure": {"cell": {"a": 7.033, "b": 12.181, "c": 7.936, "beta": 107.21}, "sites": [["Rb", "2a", 0, 0, 0], ["Rb", "4g", 0, 0.3308, 0], ["Sc", "2d", 0, 0.5, 0.5], ["Np", "4h", 0, 0.1664, 0.5], ["S", "4i", 0.2492, 0, 0.6928], ["S", "8j", 0.2215, 0.3424, 0.6917]], "relaxed_in": "r²SCAN+rVV10", "starting_structure": "a calculated one from the Alexandria database"}, "ground_state": {"method": "r²SCAN+rVV10", "program": "dft", "energy_above_hull_meV_per_atom": 12, "magnetic_order": "ferromagnetic", "kind_of_order_is_decided_in_this_method": false}, "notes_on_the_results": {"notes": ["Spin–orbit coupling takes much of r²SCAN+rVV10's gap, so this spectrum, which lacks it, may be far from the real one.", "Every transition is moved up by 0.95 eV, which makes the least direct gap 1.66 eV, as in HSE06. The band gap in HSE06 is 1.36 eV, and without phonons nothing is absorbed between the two.", "The transition across r²SCAN+rVV10's least direct gap, at the zone-boundary point k = (0.5, 0.5, −0.5), is weak: its Kane energy 2|p|²/m is 0.73 eV, as a mean over polarisations. The first transition at that point whose mean Kane energy is 1 eV or more lies 2.44 eV higher.", "Some polarisation reaches 1 per μm at 1.66 eV, and at 2.17 eV all of them do, a spread of 0.52 eV. The first polarisation lies along a and the last perpendicular to the ab plane, 90° apart.", "Up to 9 eV, the mean ε₂, smoothed by 0.1 eV, has peaks of 4.2 at 2.5 eV, 1.2 at 3.4 eV, 5.4 at 4.8 eV and 5.6 at 5.7 eV.", "Light of 589 nm lies above the direct gap, so the index there is the real part of a complex one, which we haven't tested and which can change fast with the wavelength. The mean index doesn't rise from 656 nm to 486, where it is 2.88 and 2.18, so it has no Abbe number.", "Sunlight (AM1.5G) offers 34.2 mA/cm² above the band gap of 1.36 eV, of which a film 500 nm thick on a mirror, with no reflection at its front, absorbs 23.7 by direct transitions. With only the radiative loss of a perfect absorber with that gap, a film's efficiency would be 23.1%. That is as uncertain as the absorption near the edge.", "The shift exceeds the gap that it corrects, so the strength of the absorption near the edge is uncertain. Where that absorption is strong, the index is uncertain too, even at long wavelengths. In a magnet one shift for all transitions is crude, and those within an ion's own shell, which colour many such crystals, are missing. With Np, spin–orbit coupling could lower the edge by anything from almost nothing to about 1.2 eV, and no value from this spectrum is corrected for that. If p, d or f levels of Np form a band edge, spin–orbit coupling mixes them, which can brighten a weak or forbidden transition, though not one that parity forbids, and can shrink the spread between polarisations. r²SCAN+rVV10 misplaces the f levels of Np, so the transitions from or to them are unreliable.", "The remaining notes are on the crystal's structure and ground state.", "The magnetic order is undecided, since the lowest states are too close to rank with confidence.", "The gap depends on the order: in r²SCAN+rVV10 and on the same k-points, another state, with opposed spins and no net moment, has a gap that is 0.12 eV wider."]}, "run_times": {"this_property": ["HSE06 single point with band energies, 2 runs (12 atoms, 3×3×3 k-mesh, bands at 6 k-points, spin-polarised): 4.9 to 7.4 min each on 16 vCPUs (Intel Xeon).", "PBEsol+U single point, 2 runs (12 atoms, 8 k-points, spin-polarised): 24 s to 2.2 min each on 4 vCPUs (Intel Xeon).", "PBEsol+U search for the lowest filling of the orbitals (12 atoms, 8 k-points, spin-polarised, light settings): 63 s on 4 vCPUs (Intel Xeon).", "r²SCAN+rVV10 single point with independent-particle optics, 2 runs (12 atoms, 162 k-points, spin-polarised): 7.5 min (1 k-point for the optics, 48 empty bands) and 23 min (88 empty bands, k·p interpolation between the k-points) on 16 vCPUs.", "Together these used 12 vCPU-hours."]}}